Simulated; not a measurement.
{"formula": "ScB12", "space_group": "Fm-3m", "property": "dilute substitutional solute", "of": {"solute": "Ca", "on_the_site_of": "Sc"}, "method": {"name": "r²SCAN supercell, relaxed in a fixed cell and corrected for its strain", "program": "dft", "known_error": "In pure non-magnetic metals, plain r²SCAN missed 22 measured heats of solution by 0.13 eV on average and up to 0.5, 32 changes of volume by 0.6 Å³ and up to 3.8, with transition metals' the worst, and 18 bindings with a vacancy by 0.07 eV and up to 0.2, and all three heats at saturation were 0.3 to 0.7 eV too high; no compound was checked."}, "notes": ["One atom of Ca took the place of one of Sc in a supercell of 104 atoms that repeats every 10.5 Å, and the atoms were relaxed in the fixed cell.", "Only the kinds of vacancy beside the solute were calculated, and the host's commonest may be another."], "structure": {"cell": {"a": 7.4}, "sites": [["Sc", "4a", 0, 0, 0], ["B", "48i", 0.5, 0.1693, 0.1693]], "relaxed_in": "r²SCAN", "starting_structure": "a measured one from the Crystallography Open Database"}, "values": {"replaces": "Sc", "heat_of_solution_from_its_element_eV": -1.96, "chemical_potential_of_the_replaced_atom_for_that_heat_from_its_element_eV": -2.95, "heat_of_solution_at_saturation_eV": 1.37, "change_of_volume_Å3_per_solute_atom": 4.0, "strongest_binding_with_a_neighbouring_vacancy_eV": -0.07, "that_vacancy_is_of": "B"}, "ground_state": {"method": "r²SCAN", "program": "dft", "energy_above_hull_meV_per_atom": 0, "magnetic_order": "none"}, "notes_on_the_results": {"notes": ["Its heat of solution on Sc is −1.96 eV, counted from fcc Ca (space group Fm-3m), so dissolving it gives off heat. That is for the growth of the host that favours the solute most, with a chemical potential, counted from the element at 0 K, of −2.95 eV for Sc, in equilibrium with elemental B. At saturation the heat on Sc is 1.37 eV, with chemical potentials, counted from the elements at 0 K, of −3.34 eV for Ca and −2.95 eV for Sc, in equilibrium with elemental B and solid CaB₆ from the Materials Project. The higher the heat at saturation, the less dissolves there. The other elements' sites weren't calculated, and may be cheaper.", "Relaxing moves the nearest atoms: 24 B by 0.01 Å outwards. The Ca stays on the site, and as nearest neighbours has 24 B at 2.76 Å. By the cell's stress and the host's bulk modulus, each atom of Ca would swell the crystal by 4.0 Å³, or 52% of a mean atom's volume. This state has no moments, and no run started with one on the solute.", "Its binding energy with a vacancy of B at 2.75 Å is −0.07 eV, so they repel. There the Ca, which is on Sc, moves 0.03 Å away from the empty site. That is counted from the solute and the vacancy in cells of their own, with every cell corrected for its strain. The binding of −0.07 eV is counted from cells with net moments of 0.6 μB for the pair, 0.4 for the lone vacancy and 0.0 for the lone Ca, which the real crystal may lack. In the cell that gives the binding of −0.07 eV, one Sc lies 5.1 Å away, about as far as the supercell reaches, yet its bond to one B, which is 4.9 Å from the defect, goes from 2.91 to 3.09 Å. So the distortion may be that of the defect and its copies together, and a lone one's may differ.", "No site between the atoms was calculated. Each cell was relaxed again after the Ca, or a lone vacancy's neighbour, had been pushed 0.3 Å off its place, so that no symmetry could hold it. That lowered the cell's energy by 0.11 eV for the lone vacancy of B, and the results above are for that form. A lower form may still have been missed. Zero-point motion and the entropy of vibrations are left out."]}, "run_times": {"this_property": ["Choice of a supercell: 2 s on 16 vCPUs (AMD EPYC).", "r²SCAN single point, 3 runs (13 atoms, 12×12×12 k-mesh): 8 to 10 s each on 4 vCPUs (AMD EPYC), summing to 27 s.", "r²SCAN single point, 11 runs: from 17 s (104 atoms, 3×3×3 k-mesh, spin-polarised) to 7.9 min (103 atoms, 6×6×6 k-mesh, spin-polarised) on 16 vCPUs (AMD EPYC), summing to 24 min.", "r²SCAN relaxation in a fixed cell, 12 runs (3×3×3 k-mesh): from 10 s (104 atoms, 4 steps) to 1.9 min (103 atoms, spin-polarised, 8 steps) on 16 vCPUs (AMD EPYC), summing to 12 min.", "Together these used 9.8 vCPU-hours.", "Its runs, timed or not, include those on the perfect crystal, but not any shared ones behind its elements' energies and its competing phases."]}}